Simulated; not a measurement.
{"title": "HCl splitting its H–Cl bond, from starts over AlCl and O, on bare α-Al₂O₃(1-102) (after 1 HCl)", "sort": "a cation's further halogenation", "process": "chemical etching, by neutral molecules or atoms in a vacuum, with no ions, light or solvent", "equation": "*AlCl + HCl(g) → *AlCl–Cl + H (on 1 O)", "notation": "A star marks an atom that is bound to the rest of the solid, a dot a dangling bond, and (g) one molecule or atom in the gas. A cation is written with every halogen that touches it, shared ones included, and without its other anions, so that isn't its valence.", "surface": "bare α-Al₂O₃(1-102). The surface had already been through *Al + *O + HCl(g) → *Al–Cl + *O–H. Each earlier step gave the lowest such product that a search found, whatever its barrier.", "molecules": ["HCl, hydrogen chloride"], "series": [{"series": "A molecule parts over two of the surface's atoms (the etchant: HCl; the proton's relay: none; the earlier steps: 1 × HCl on one cation; the atoms to which its halves are drawn: a cation and O)", "what_changes": "the surface and its site", "here": "bare α-Al₂O₃(1-102); Al and O"}, {"series": "A molecule parts over two of the surface's atoms (the etchant: HCl; the proton's relay: none; the surface: bare α-Al₂O₃(1-102); the atoms to which its halves are drawn: Al and O; the earlier steps' gas: HCl)", "what_changes": "the number of earlier steps on that atom", "here": "1"}, {"series": "A molecule parts over two of the surface's atoms (the etchant: HX; the proton's relay: none; the surface: bare α-Al₂O₃(1-102); the earlier steps: 1 × HX on one Al; the atoms to which its halves are drawn: Al and O)", "what_changes": "the halogen X", "here": "Cl"}], "method": {"slab": "The slab was cut from the bulk crystal, with 3 layers of five planes, of which the lowest is held. Its back is bare and relaxed. For this record DFT relaxed all but the 50 held atoms of the slab's 152 (Al₆₀HO₉₀Cl), in a periodic cell of 10.80 by 11.29 Å at 87° (1.22 nm²) that is 25 Å high. The cell's sides and the held atoms' places were set beforehand, with our DFT code, another plane-wave PAW code.", "dft": "Plane-wave PAW DFT in VASP 6.6.1, with a cutoff of 500 eV, the Γ point alone, Gaussian smearing of 0.01 eV and a dipole correction. Each gas is one molecule in a box, at the same cutoff. The PAW datasets are VASP's Al, Cl_h, H_GW and O_GW_new, whose projectors are applied in real space on slabs. Structures were converged on r²SCAN+rVV10's own forces, to 0.03 eV/Å unless a doubt says otherwise, by our optimiser, in which a learned potential only chooses the next point. Each energy is then a single point from a fresh start, with its total moment held at a whole number. Where a closed shell on a slab had orbitals that polarise easily, or a narrow gap, a start with opposed moments was tried too, and a triplet if that won, if the gap was narrow or, in r²SCAN+rVV10, if one atom had filled and empty levels close together. A molecule with a small gap was tried at other total moments. Other methods began from r²SCAN+rVV10's moments, and on a slab kept an open shell's total. The lowest state is given, and that search can miss a lower one. The values in HSE06-D3(BJ), rev-vdW-DF2 and RPBE are such single points on r²SCAN+rVV10's structures, and not those methods' own minima or saddles. RPBE has no dispersion term, so can put a state that dispersion binds, as it does a large adsorbed molecule, far too high. Short launches in RPBE start each run, seed its spins, and print the charges of r²SCAN+rVV10's orbitals, which they then hold still. Their energies and forces, of which VASP can warn, aren't used. HSE06's exact exchange is on VASP's coarser grid (PRECFOCK = Fast), which by an estimate puts about 1% of such cases off by 0.02 to 0.05 eV, or over 10% of a small value.", "search": "Paths were searched with the potential PET-MAD (PET-MAD-S 1.6, learned from r²SCAN without spin), with D3(BJ) added. From 6 choices of reacting atoms it relaxed 240 poses with the bonds half made, tried to climb from 17 of them to saddles, and drove the bonds from 78 other starts, and found 0 paths. The choices were of these sorts: over two bonded atoms; over two atoms that aren't bonded. 2 of the lowest paths were then tried in DFT. A path, or another reaction altogether, may exist. Beside those counts, a second search from 34 new starts, with another learned potential, offered DFT two further paths.", "zero_point_terms": "They are harmonic, from the vibrations of 13 atoms at and around the reacting bonds, with all the others held. DFT's are from central differences of 0.03 Å, which soften the turning of an X–H, so that a free H₂'s or HF's reads up to about 200i cm⁻¹. "}, "known_errors": ["This sort of step hasn't been checked against measurements. Where 17 saddles from the same search were set against experiments, mostly for small molecules on silicon and metals, r²SCAN+rVV10's energy from the gas was off by 0.38 eV on average (70% of their mean size), and too low in 16. These checks, and any counts of repeated searches, are from calculations in our DFT code, another code. The quickest 26 of 28 steps that were searched afresh in both codes had the same sort of outcome, though in one a search found only a part of the path. Their r²SCAN+rVV10 barriers and other energies differed by a mean 0.018 eV (under 2%), and by at most 0.05 eV but for two reaction energies (0.13 and 0.28 eV), whose searches probably found different products. The other 2 weren't compared.", "In a random 44 steps with a whole barrier, a harder search from another seed moved that by a mean 0.04 eV (3%), and lowered no highest saddle by over 0.05 eV, but in two it found only a barrier 0.3 or 0.5 eV (5 or 48%) higher. Of eight with a partial or stray path, it lowered one by 1.05 eV (75% of those barriers' mean). Of 11 with no barrier, it gave a saddle in one. ", "Energies are electronic ones, extrapolated to no smearing, with no zero-point, thermal or entropy terms and no spin–orbit coupling. They hold for this slab and coverage, and the slab's size wasn't varied for this case.", "A surface that earlier steps prepared may not be in its lowest form. "], "doubts": ["Some of these results are doubtful; see the notes after them."], "reacting_bonds": {"mechanism_searched": "The molecule's Cl goes to Al. Its H is drawn towards O, but may end elsewhere.", "where_the_product's_search_began": "over two atoms that aren't bonded", "bonds_to_form": ["Al131–Cl153"], "bonds_to_break": ["Cl153–H154"], "pairs_that_the_search_drew_together": ["O147–H154"]}, "outcome": "No path for this step was found, so the barrier is unknown. The search ended thus: “A fragment took another site first.” The product is the lowest that a separate search with the potential found, relaxed by DFT.", "values": [{"quantity": "barrier", "definition": "No path was found.", "eV": null}, {"quantity": "reaction energy, with further reactions", "definition": "The energy of the surface after the step less that of the reactants apart. It's negative where the step releases energy. It isn't that of the equation as written, since other bonds have changed too (in the surface after the step, Al131–Cl151 parted).", "eV": {"r²SCAN+rVV10": -1.38, "HSE06-D3(BJ)": -1.38, "rev-vdW-DF2": -1.25, "RPBE": -0.77}, "agreement": "The slab's 3 methods with dispersion agree on the sign, and span 0.13 eV, or 9% of r²SCAN+rVV10's value. RPBE, without dispersion, has the same sign as r²SCAN+rVV10.", "zero_point_term_to_add_eV": {"r²SCAN+rVV10": 0.16}}], "states": {"about": "All of these are r²SCAN+rVV10's, unless a key names another method. An atom's number is its place in the cell, and a bonded neighbour is any atom within about 1.3 times the sum of the covalent radii, which at a saddle can be a mere contact. Energies count from the surface before the step, with any arriving gas far away. Stiff vibrations are the harmonic ones above 1300 cm⁻¹, of the atoms around the reacting bonds alone. A slab's gap and edges are those of the whole thin slab at its k-points, surface states and underside included, so they aren't the material's own. Where a molecule has no bound empty level, its LUMO is a state of its box. The dipole is the whole cell's, and is positive where its positive end is on top. Bader's charges are from VASP's smooth valence density, in basins that critic2 found, and in tests lay up to 0.23 e from those of our DFT code (about 6% of Si's, and 10% of H's). ", "in_order": [{"state": "the surface before the step", "is": "a minimum", "bonded_neighbours_Å": {"Al131": "O141 1.78, O146 1.83, O121 2.03, O126 2.09, O101 2.18, Cl151 2.23", "O147": "Al136 1.78, Al132 1.83, Al117 1.92"}, "bader_charges_e": {"Al131": 2.5, "O147": -1.64}, "gap_eV": {"r²SCAN+rVV10": 4.71, "HSE06-D3(BJ)": 5.71}, "band_edges_from_the_vacuum_eV": {"r²SCAN+rVV10": {"highest_filled": -6.97, "lowest_empty": -2.26}, "HSE06-D3(BJ)": {"highest_filled": -7.78, "lowest_empty": -2.07}}, "dipole_e_Å": -0.33}, {"state": "the arriving gas", "is": "a molecule of HCl", "lengths_Å": {"Cl153–H154": 1.28}, "stiff_vibrations_per_cm": [2979], "bonded_neighbours_Å": {"Cl153": "H154 1.28", "H154": "Cl153 1.28"}, "bader_charges_e": {"Cl153": -0.3, "H154": 0.3}, "homo_lumo_gap_eV": {"r²SCAN+rVV10": 7.79, "HSE06-D3(BJ)": 8.3}}, {"state": "the surface after the step", "is": "a minimum", "energy_eV": -1.38, "lengths_Å": {"Al131–Cl153": 2.28, "Cl153–H154": 2.42, "O147–H154": 0.98}, "stiff_vibrations_per_cm": [3471], "bonded_neighbours_Å": {"Al131": "O141 1.81, O146 1.82, O126 2.03, O121 2.05, O101 2.16, Cl153 2.28", "O147": "H154 0.98, Al136 1.88, Al132 2.01, Al117 2.15", "Cl153": "Al131 2.28", "H154": "O147 0.98"}, "bader_charges_e": {"Al131": 2.5, "O147": -1.53, "Cl153": -0.8, "H154": 0.66, "sum over the atoms from the gas": -0.15}, "gap_eV": {"r²SCAN+rVV10": 4.25, "HSE06-D3(BJ)": 5.06}, "band_edges_from_the_vacuum_eV": {"r²SCAN+rVV10": {"highest_filled": -6.96, "lowest_empty": -2.7}, "HSE06-D3(BJ)": {"highest_filled": -7.6, "lowest_empty": -2.54}}, "dipole_e_Å": -0.63, "other_bonds_since_the_reactants": "Al137–Cl151 formed, and O107–Al137 and Al131–Cl151 parted"}]}, "structures": {"about": "Positions in Å of the reacting groups and the atoms that hold them, with the vacuum along +z. The minima and saddles are r²SCAN+rVV10's. The slab is periodic in its plane, so two bonded atoms may be printed a cell apart.", "the surface before the step": "O101 2.40 0.92 12.88; Al117 4.58 3.48 13.30; O121 4.78 1.77 14.08; O126 3.99 -0.73 14.07; Al131 3.13 0.97 14.93; Al132 5.50 5.50 14.57; Al136 2.43 4.24 14.59; O141 2.19 2.49 15.00; O146 1.71 -0.19 15.00; O147 4.17 4.33 14.98; Cl151 4.11 0.65 16.91", "the surface after the step": "O101 2.40 0.92 12.88; Al117 4.59 3.46 13.20; O121 4.77 1.81 14.01; O126 3.98 -0.68 14.14; Al131 3.12 0.99 14.91; Al132 5.58 5.53 14.54; Al136 2.32 4.26 14.52; O141 2.17 2.52 14.96; O146 1.70 -0.14 15.01; O147 4.11 4.30 15.11; Cl151 3.53 -2.04 17.04; Cl153 4.28 1.41 16.83; H154 4.23 3.59 15.78"}, "notes_on_the_results": {"doubts": ["By the surface after the step, Al131–Cl151 parted too. The search didn't ask for that, and the energies include it.", "One of the potential's lowest adsorbed complexes reacted as DFT relaxed it, by this step or another, so there may be a way with no barrier."]}, "run_times": ["search for the lowest product with the learned potential PET-MAD and D3(BJ), 2 runs (152 to 154 atoms): 399 to 523 s each on 16 vCPUs (AMD EPYC).", "r²SCAN+rVV10 relaxation in VASP, with the learned potential PET-MAD choosing the steps, 7 runs (150 to 154 atoms): 339 to 1,604 s each on 32 vCPUs (AMD EPYC, Intel Xeon).", "r²SCAN+rVV10 single point in VASP, after a rough start in RPBE, 7 runs (150 to 154 atoms): 209 to 486 s each on 32 vCPUs (AMD EPYC, Intel Xeon).", "r²SCAN+rVV10 relaxation of a molecule in VASP, with the learned potential PET-MAD choosing the steps (2 atoms): 57 s on 8 vCPUs (AMD EPYC).", "r²SCAN+rVV10 single point of a molecule in VASP, after a rough start in RPBE (2 atoms): 91 s on 8 vCPUs (AMD EPYC).", "relaxations with the learned potential PET-MAD and D3(BJ) (152 atoms): 438 s on 8 vCPUs (AMD EPYC).", "search for the step's paths with the learned potential PET-MAD and D3(BJ), 2 runs (154 atoms): 5,695 to 10,422 s each on 16 vCPUs (AMD EPYC).", "starts for a second search with the learned potential PET-MAD and D3(BJ), 2 runs (154 atoms): 440 to 483 s each on 8 vCPUs (AMD EPYC, Intel Xeon).", "searches for saddles and their ends with a learned potential, and not DFT, 2 runs (154 atoms): 28 to 91 s each on one shared H100.", "single points on a second search's paths with the learned potential PET-MAD and D3(BJ), 2 runs (154 atoms): 113 to 121 s each on 4 vCPUs (Intel Xeon).", "r²SCAN+rVV10 search for saddles and their ends in VASP, with the learned potential PET-MAD choosing the steps, 2 runs (154 atoms): 7,711 to 21,248 s each on 32 vCPUs (AMD EPYC, Intel Xeon).", "rev-vdW-DF2 single point of a molecule in VASP, after a rough start in RPBE (2 atoms): 48 s on 8 vCPUs (AMD EPYC).", "RPBE single point of a molecule in VASP, after a rough start in RPBE (2 atoms): 26 s on 8 vCPUs (AMD EPYC).", "HSE06-D3(BJ) single point of a molecule in VASP, after a rough start in RPBE (2 atoms): 37 s on 8 vCPUs (AMD EPYC).", "rev-vdW-DF2 single point in VASP, after a rough start in RPBE, 2 runs (152 to 154 atoms): 213 to 305 s each on 16 vCPUs (AMD EPYC).", "RPBE single point in VASP, after a rough start in RPBE, 2 runs (152 to 154 atoms): 172 to 194 s each on 16 vCPUs (AMD EPYC, Intel Xeon).", "HSE06-D3(BJ) single point in VASP, after a rough start in RPBE, 2 runs (152 to 154 atoms): 764 s each on 32 vCPUs (AMD EPYC).", "r²SCAN+rVV10 force constants by finite differences in VASP, 2 runs (152 to 154 atoms): 5,504 to 5,925 s each on 32 vCPUs (AMD EPYC, Intel Xeon).", "r²SCAN+rVV10 force constants by finite differences in VASP (2 atoms): 359 s on 8 vCPUs (AMD EPYC)."]}